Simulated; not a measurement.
{"formula": "PtTi3S8", "space_group": "R-3m", "property": "Seebeck coefficient against doping and temperature", "of": {"carriers": "electrons"}, "method": {"name": "Boltzmann equation at a constant relaxation time, on HSE06's bands with spin–orbit coupling, as our own script fitted them to its levels and r²SCAN's", "program": "The DFT code and BoltzTraP2 26.3.1", "known_error": "In our tests on 16 doped crystals with gaps under 1 eV in r²SCAN, it missed 66 measured coefficients by 20 μV/K in the median, and nine in ten by under 70."}, "notes": ["BoltzTraP2 interpolated the bands from 285 k-points that symmetry leaves distinct, and misses further points near the edges by about 2 meV.", "Each mass is that of one parabolic band with as many electrons and the same conductivity or Seebeck coefficient. Those are of the electrons alone, and count the undoped crystal's own among them.", "The values without an axis are for grains of all orientations side by side.", "While one sign of carrier conducts, the coefficient depends on how the relaxation time changes with energy, and not on its length. The second set of values has scattering in proportion to the density of states, which in doped crystals missed measurements by more, nearly always falling short, and sometimes had the wrong sign.", "Doping only moves the Fermi level in the static crystal's bands, which is crude at 10²¹ per cm³. Phonon drag and polarons are left out, and whether the crystal can be so doped or so heated isn't calculated."], "caution": "Some of these results are doubtful; see the notes after them.", "values": {"net_doping_per_cm3": [1e+18, 1e+19, 1e+20, 1e+21], "seebeck_coefficient_microvolt_per_K": {"300 K": [-486, -294, -135, -82], "600 K": [-627, -438, -258, -139], "900 K": [-93, -492, -339, -178]}, "seebeck_coefficient_with_scattering_by_density_of_states_microvolt_per_K": {"300 K": [-392, -205, -62, -12], "600 K": [-503, -317, -139, -42], "900 K": [108, -339, -209, -77]}, "seebeck_coefficient_by_axis_microvolt_per_K": {"a": {"300 K": [-486, -294, -135, -82], "600 K": [-627, -438, -258, -140], "900 K": [-69, -490, -340, -179]}, "c": {"300 K": [-486, -295, -137, -79], "600 K": [-630, -436, -255, -129], "900 K": [-468, -510, -328, -161]}}, "conductivity_over_relaxation_time_1e18_per_ohm_m_s": {"300 K": [0.047, 0.46, 4.1, 30], "600 K": [0.037, 0.37, 3.5, 29], "900 K": [0.11, 0.33, 3.1, 27]}, "conductivity_over_relaxation_time_by_axis_1e18_per_ohm_m_s": {"a": {"300 K": [0.064, 0.63, 5.6, 40], "600 K": [0.051, 0.5, 4.8, 40], "900 K": [0.16, 0.45, 4.2, 38]}, "c": {"300 K": [0.013, 0.13, 1.2, 8.4], "600 K": [0.011, 0.1, 0.99, 8.0], "900 K": [0.02, 0.088, 0.84, 7.2]}}, "undoped_seebeck_coefficient_microvolt_per_K": {"600 K": 149, "900 K": 106}, "undoped_seebeck_coefficient_with_scattering_by_density_of_states_microvolt_per_K": {"600 K": 299, "900 K": 244}, "undoped_seebeck_coefficient_by_axis_microvolt_per_K": {"a": {"600 K": 181, "900 K": 129}, "c": {"600 K": -439, "900 K": -354}}, "undoped_conductivity_over_relaxation_time_1e18_per_ohm_m_s": {"600 K": 0.0048, "900 K": 0.11}, "undoped_conductivity_over_relaxation_time_by_axis_1e18_per_ohm_m_s": {"a": {"600 K": 0.0069, "900 K": 0.16}, "c": {"600 K": 0.00074, "900 K": 0.016}}, "undoped_carriers_of_each_sign_per_cm3": {"600 K": 5.1e+16, "900 K": 1.4e+18}, "fermi_level_above_the_conduction_band_bottom_eV": {"300 K": [-0.07, -0.01, 0.07, 0.23], "600 K": [-0.23, -0.11, 0.02, 0.2], "900 K": [-0.36, -0.24, -0.05, 0.17]}, "conductivity_mass_in_electron_masses": {"300 K": [0.6, 0.61, 0.69, 0.96], "600 K": [0.76, 0.76, 0.8, 0.97], "900 K": [0.89, 0.9, 0.92, 1.0]}, "seebeck_mass_in_electron_masses": {"300 K": [0.95, 0.97, 1.1, 2.9], "600 K": [1.5, 1.5, 1.7, 2.7], "900 K": [2.1, 2.1, 2.2, 2.6]}, "highest_power_factor_over_relaxation_time_1e10_W_per_m_K2_s": {"300 K": 20, "600 K": 56, "900 K": 87}, "doping_at_that_power_factor_per_cm3": {"300 K": 1e+21, "600 K": 1e+21, "900 K": 1e+21}, "seebeck_coefficient_at_that_power_factor_microvolt_per_K": {"300 K": -82, "600 K": -139, "900 K": -178}, "with_a_coefficient_of_at_least_100_microvolt_per_K": {"highest_power_factor_over_relaxation_time_1e10_W_per_m_K2_s": {"300 K": 8.5}, "doping_at_that_power_factor_per_cm3": {"300 K": 2e+20}, "seebeck_coefficient_at_that_power_factor_microvolt_per_K": {"300 K": -100}}, "gap_of_these_bands_eV": 0.74}, "structure": {"cell": {"a": 6.796, "c": 17.798}, "sites": [["Pt", "3a", 0, 0, 0], ["Ti", "9e", 0.5, 0, 0], ["S", "6c", 0, 0, 0.2546], ["S", "18h", 0.1652, 0.8348, 0.0799]], "relaxed_in": "r²SCAN+rVV10", "starting_structure": "a calculated one from the Alexandria database"}, "ground_state": {"method": "r²SCAN+rVV10", "program": "dft", "energy_above_hull_meV_per_atom": 63, "magnetic_order": "none"}, "notes_on_the_results": {"notes": ["The bands are r²SCAN's, corrected by a fit to HSE06's own levels at 43 k-points. Near the edges the fit misses a point that is left out of it by about 6 meV, on average.", "The bands have a gap of 0.74 eV, against a gap of 0.26 eV in r²SCAN with spin–orbit coupling. HSE06 was made self-consistent on a thin k-mesh, which can widen a narrow gap by about 0.05 eV.", "Within 0.3 eV of their bottom, the conduction bands have minima at Γ (one valley), at Γ (one valley, 0.03 eV higher), at the zone-boundary point k = (0, 0.5, 1) (2 valleys, 0.26 eV higher) and at the zone-boundary point k = (0, 0.5, 1) (one valley, 0.26 eV higher). Here k is in the reciprocal axes of the conventional cell. Valleys with a barrier of under 15 meV between them count as one.", "The undoped crystal's own electrons and holes change the coefficient by 10 μV/K or more up to 10¹⁹ per cm³ at 900 K, and the second set's often at heavier doping and lower temperature too. Those values hang on the gap, and on giving electrons and holes the same relaxation time.", "The undoped values hang on the gap, and the coefficient above all on the assumption that electrons and holes have the same relaxation time. At 600 K they hold only for a perfect crystal, since a real one's defects can outnumber so few carriers. At 300 K the gap is too wide for the sums to give them.", "The highest power factor is sought among the dopings of 10¹⁷ to 10²¹ per cm³ that give the coefficient the carriers' own sign, and leave the Fermi level within 0.5 eV of the gap. At 300, 600 and 900 K it is still rising at one of those limits. At 300 K its coefficient is under 100 μV/K in size, so the carriers' own conduction of heat would leave a poor thermoelectric.", "The remaining notes are on the crystal's structure and ground state.", "The crystal's relaxation began in space group C2/m with 12 atoms in the primitive cell, and ended within 0.03 Å of the higher symmetry of space group R-3m.", "In r²SCAN+rVV10, a gap as narrow as this crystal's is often half the real one, or less."]}, "run_times": {"this_property": ["r²SCAN single point, 2 runs (12 atoms): 10 s (48 k-points) and 17 s (180 k-points) on 4 vCPUs (AMD EPYC).", "r²SCAN single point with band energies (12 atoms, 105 k-points, bands at 150 k-points): 16 s on 16 vCPUs (AMD EPYC).", "r²SCAN single point with band energies (12 atoms, 105 k-points, bands at 5 k-points): 12 s on 4 vCPUs (AMD EPYC).", "r²SCAN+SOC single point with band energies, 7 runs (12 atoms, 72 k-points): from 13 s (bands at 20 k-points) to 58 s (bands at 95 k-points) on 16 vCPUs (Intel Xeon), summing to 3.6 min.", "Gaussian-process model of a hybrid's correction to the bands, 3 runs: 1 to 2 s each on 4 vCPUs (AMD EPYC), summing to 5 s.", "HSE06+SOC single point with band energies, 2 runs (12 atoms, 16 k-points, light settings): 2.2 min (bands at 20 k-points) and 4.2 min (bands at 16 k-points) on 16 vCPUs (Intel Xeon).", "BoltzTraP2, band interpolation and Boltzmann transport (12 atoms, 8 bands, 285 irreducible k-points): 5 s on 4 vCPUs (AMD EPYC).", "BoltzTraP2, band interpolation and search for valleys (12 atoms, 8 bands, 285 irreducible k-points): 3 s on 4 vCPUs (AMD EPYC).", "Together these used 2.8 vCPU-hours."]}}